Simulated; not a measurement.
{"formula": "La3Se5", "space_group": "P6_3/mcm", "property": "plasma frequency and Fermi velocity", "method": {"name": "r²SCAN+rVV10", "program": "The DFT code and BoltzTraP2 26.3.1", "known_error": "In our tests on 28 metals, its plasma frequencies missed the measured ones by 13% in the median and were mostly too high, most of all in the magnets Fe and FeSn, at 1.7 and 2.6 times the measured."}, "notes": ["BoltzTraP2 interpolated the bands from 126 irreducible k-points. The sums over the Fermi surface are at 300 K, without spin–orbit coupling. The plasma frequency is Drude's, unscreened. All electrons are taken to have one mean free path λ, which isn't calculated. Correlations that make electrons heavier are left out."], "caution": "Some of these results are doubtful; see the notes after them.", "structure": {"cell": {"a": 9.07, "c": 5.99}, "sites": [["La", "6g", 0.3648, 0, 0.25], ["Se", "4d", "1/3", "2/3", 0], ["Se", "6g", 0.722, 0, 0.25]], "relaxed_in": "r²SCAN+rVV10", "starting_structure": "a calculated one from the Alexandria database"}, "values": {"plasma_frequency_eV": 2.98, "rms_fermi_velocity_1e5_m_per_s": 12.5, "resistivity_times_mean_free_path_1e-16_ohm_m2": 68.9, "lowest_plasma_frequency_eV": 0.18, "highest_plasma_frequency_eV": 5.16, "resistivity_times_mean_free_path_along_best_axis_1e-16_ohm_m2": 23.0, "resistivity_times_mean_free_path_along_worst_axis_1e-16_ohm_m2": null}, "ground_state": {"method": "r²SCAN+rVV10", "program": "dft", "energy_above_hull_meV_per_atom": 44, "magnetic_order": "none"}, "notes_on_the_results": {"notes": ["The plasma frequency is 0.18 eV in the ab plane and 5.16 along c, with a root mean square of 2.98. On their own k-mesh, these sums have 0.058 states per eV and atom at the Fermi level.", "The resistivity times λ is 20000 × 10⁻¹⁶ Ω m² in the ab plane and 23.0 along c, with a harmonic mean of 68.9. A product of over 999 isn't given as a value, since it is only rough, and the k-mesh's noise can make it far too low.", "A plasma frequency under 0.2 eV may be mostly the k-mesh's noise.", "Its free electrons move almost only along one direction. Such a metal often opens a gap by a Peierls distortion, which needs a larger cell or less symmetry than the relaxation allows."]}, "run_times": {"this_property": ["r²SCAN+rVV10 single point with band energies, 5 runs (16 atoms, 175 k-points): from 11 s (bands at 25 k-points) to 42 s (bands at 320 k-points) on 16 vCPUs (AMD EPYC), summing to 2.2 min.", "BoltzTraP2, band interpolation and Boltzmann transport, 3 runs (16 atoms, 2 bands): from 3 s (25 irreducible k-points) to 3 s (126 irreducible k-points) on 4 vCPUs (AMD EPYC), summing to 9 s.", "Together these used 36 vCPU-minutes."]}}